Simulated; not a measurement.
{"formula": "CN", "space_group": "Pnnm", "property": "lattice thermal conductivity", "of": {"temperature_K": 300}, "method": {"name": "the phonons' Boltzmann equation with three-phonon, four-phonon and isotope scattering, and wave-like tunnelling between branches, on forces from r²SCAN", "program": "The DFT code, phono3py 4.13 and FourPhonon 1.3, with our own scripts for the force constants", "known_error": "In our test of r²SCAN near 300 K on 44 crystals that are bonded in three dimensions, it lay typically 13% above single crystals' measured values and 50% above polycrystals', and one in ten was off by a factor of 2."}, "notes": ["The conductivity is a mean over directions, for the perfect lattice as it is at 0 K, whether or not that survives to this temperature.", "The force constants were fitted to the forces in 140 randomly displaced supercells, with Born charges found by perturbation theory with r²SCAN.", "The strongest bonds set the cubic forces' share, which says little of a loosely held atom.", "The carriers' medians are weighted by the heat that each mode carries, and that of the free path needn't be the product of the other two. These medians follow whichever modes still carry the heat, so more scattering can raise them.", "The carriers' speed along a direction is only its part that way, and the figures that name no direction are of the mean.", "Branches are counted from the lowest at each wavevector.", "The phonons' mesh has 1,309 wavevectors, and a listed mode's share of the heat is that of all its equivalent wavevectors together. The modes nearest Γ also stand for the longer waves that the mesh misses, so their shares, and those of the lowest frequencies, depend on the mesh.", "The grains' walls are taken to scatter every phonon. The values by axis within one grain include tunnelling.", "Wavevectors q are in the reciprocal axes of the conventional cell.", "The remaining notes are on the crystal's structure and ground state.", "The gap in r²SCAN is typically 20 to 30% too narrow, by our tests."], "values": {"conductivity_W_per_m_K": 480, "conductivity_by_axis_W_per_m_K": {"a": 360, "b": 310, "c": 770}, "isotopically_pure_conductivity_W_per_m_K": 490, "conductivity_in_100_nm_grains_W_per_m_K": 130, "conductivity_by_axis_within_one_100_nm_grain_W_per_m_K": {"a": 98, "b": 80, "c": 210}, "frequency_below_which_heat_is_carried_in_100_nm_grains_cm-1": {"50%": 427, "90%": 739}, "percent_of_heat_by_the_lowest_three_branches_in_100_nm_grains": 49, "lattice_thermal_diffusivity_mm2_per_s": 220, "isochoric_heat_capacity_MJ_per_m3_K": 2.18, "heat_carriers": {"median_free_path_nm": 390, "median_speed_km_per_s": 9.2, "median_lifetime_ps": 36, "percent_of_heat_capacity_that_carries_half_the_heat": 2.8}, "heat_carriers_along_the_best_direction": {"median_speed_km_per_s": 8.3, "median_lifetime_ps": 29, "percent_of_heat_capacity_that_carries_half_the_heat": 1.9}, "heat_carriers_along_the_worst_direction": {"median_speed_km_per_s": 6.3, "median_lifetime_ps": 47, "percent_of_heat_capacity_that_carries_half_the_heat": 0.97}, "frequency_below_which_heat_is_carried_cm-1": {"50%": 261, "90%": 604}, "percent_of_heat_by_frequency_cm-1": {"0 to 100": 11, "100 to 200": 26, "200 to 300": 19, "300 to 400": 16, "400 to 500": 11, "500 to 600": 7, "600 to 700": 5, "over 700": 5}, "percent_of_heat_by_branch": {"1": 28, "2": 25, "3": 19, "4": 6, "5": 6, "6": 6, "7 to 24": 10}, "modes_that_carry_the_most_heat": [{"branch": 3, "at": "q = (0, 1/7, 1/17)", "equivalent_wavevectors": 4, "frequency_cm-1": 185, "speed_km_per_s": 16, "lifetime_ps": 120, "percent_of_heat": 2.8}, {"branch": 1, "at": "q = (0, 0, 1/17)", "equivalent_wavevectors": 2, "frequency_cm-1": 76, "speed_km_per_s": 9.2, "lifetime_ps": 640, "percent_of_heat": 2.8}, {"branch": 1, "at": "q = (0, 1/7, 0)", "equivalent_wavevectors": 2, "frequency_cm-1": 82, "speed_km_per_s": 9.0, "lifetime_ps": 560, "percent_of_heat": 2.6}, {"branch": 2, "at": "q = (1/11, 1/7, 0)", "equivalent_wavevectors": 4, "frequency_cm-1": 120, "speed_km_per_s": 10, "lifetime_ps": 230, "percent_of_heat": 2.2}, {"branch": 2, "at": "q = (1/11, 0, 0)", "equivalent_wavevectors": 2, "frequency_cm-1": 88, "speed_km_per_s": 11, "lifetime_ps": 340, "percent_of_heat": 2.0}, {"branch": 3, "at": "q = (0, 0, 1/17)", "equivalent_wavevectors": 2, "frequency_cm-1": 156, "speed_km_per_s": 18, "lifetime_ps": 120, "percent_of_heat": 1.9}, {"branch": 3, "at": "q = (1/11, 0, 1/17)", "equivalent_wavevectors": 4, "frequency_cm-1": 197, "speed_km_per_s": 17, "lifetime_ps": 77, "percent_of_heat": 1.9}, {"branch": 3, "at": "q = (1/11, 1/7, 1/17)", "equivalent_wavevectors": 8, "frequency_cm-1": 227, "speed_km_per_s": 16, "lifetime_ps": 50, "percent_of_heat": 1.8}], "heat_capacity_weighted_anharmonic_linewidth_percent_of_frequency": 0.12, "cubic_forces_at_classical_thermal_displacements_percent_of_harmonic": 7, "four_phonon_percent_of_heat_carrying_phonons_scattering": 1, "tunnelling_percent_of_conductivity": 0}, "structure": {"cell": {"a": 3.933, "b": 5.293, "c": 2.363}, "sites": [["C", "4g", 0.0493, 0.1458, 0], ["N", "4g", 0.2572, 0.6917, 0]], "relaxed_in": "r²SCAN", "starting_structure": "a calculated one from the Materials Cloud three-dimensional crystals database, as copied in the data set Massive Atomic Diversity"}, "ground_state": {"method": "r²SCAN", "program": "dft", "energy_above_hull_meV_per_atom": 405, "magnetic_order": "none"}, "notes_on_the_results": {"notes": ["The conductivity would be 1% higher without four-phonon scattering, and 7% lower in the relaxation-time approximation.", "Our own correction for the longest sound waves, which phono3py's mesh samples poorly, gives 12% of the conductivity.", "By the fitted force constants, the lowest optical mode at Γ is 298 cm⁻¹, with 79% of its kinetic energy on N and 21% on C; and the lowest mode of the waves that double the cell, at q = (0, 1/2, 0), is 253 cm⁻¹, moving the atoms mostly along a, with 70% of its kinetic energy on N and 30% on C. A mode can be low because its atoms are heavy, so these shares needn't show which atom is held most loosely.", "A separate calculation of its harmonic spectrum, by frozen waves, found no imaginary mode at its own wavevectors."]}, "run_times": {"this_property": ["Drawing of randomly displaced supercells: 2 s on 4 vCPUs (AMD EPYC).", "r²SCAN single point, 144 runs: from 4 s (32 atoms, 2×2×2 k-mesh) to 14 s (40 atoms, 3×3×3 k-mesh) on 4 vCPUs (AMD EPYC), summing to 17 min.", "r²SCAN DFPT permittivity and Born charges with their ground state (8 atoms, 168 k-points, further k-points of its own for the field's response): 9 s on 4 vCPUs (AMD EPYC).", "phono3py and FourPhonon, phonon Boltzmann transport with three-phonon scattering and randomly sampled four-phonon processes, after a fit of force constants to given forces (8 atoms, 1,309 three-phonon q-points): 4.1 min on 16 vCPUs (AMD EPYC).", "Together these used 2.3 vCPU-hours."]}}